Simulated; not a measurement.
{"formula": "La2PdPt3Sn4", "space_group": "P-4m2", "property": "orbital make-up of the electronic states", "method": {"name": "r²SCAN, with Löwdin's projections of the states", "program": "our DFT code", "known_error": "In our tests on 61 crystals, our DFT code and VASP agreed within 0.05 eV on a centre and 1 point on a share nine times in ten, but another choice of orbitals often changes a share by 10 to 60% of itself, and typically moves a centre by 0.1 eV, or by 0.3 for an early metal's d and 0.7 for a metal's p."}, "notes": ["Our DFT code projects the states on free atoms' orbitals, made orthogonal by Löwdin's method, and our own script averages over energy, so counts and shares are approximate.", "A shell's centre is the mean energy of the middle 80% of its filled states, over all its element's atoms, and its marks are the means around their 10% and 90% points. Its count includes its share of the bonds, so a formally empty shell has one too.", "Energies are from the Fermi level, and states are counted down to −12 eV, or −17 for La 5d, Sn 5s and Sn 5p. A shell may have gaps between its marks, so its centre is a mean and needn't be a level. Weight in a distant band can pull a mark far out, and the centre too.", "Densities of states are of both spins, and are converged to about 5%, except beside narrow peaks and in dips. Those at the Fermi level are averaged over about 0.1 eV, so beside a steep edge they take in its tail.", "The rest of the states lies in shells that aren't named, such as most elements' outer s, or in no orbital, as between the atoms. Most metals' empty p shells aren't projected on, so their neighbours' counts and shares take in part of that weight.", "The d shell of La is wide enough to take in part of the neighbours' states, so its weight in the filled states and at the Fermi level can be too high.", "The f shell of La is empty in the free atom, so its count is mixed in from other states, and its weight in the filled states and at the Fermi level depends much on the projection.", "These states are calculated without spin–orbit coupling, which would split Pt 5d and Sn 5p."], "values": {"filled_shells": {"La 5d": {"electrons_per_atom": 2.1, "centre_eV": -2.37, "lower_mark_eV": -7.0, "upper_mark_eV": -0.3}, "La 4f": {"electrons_per_atom": 0.2, "centre_eV": -1.84, "lower_mark_eV": -4.8, "upper_mark_eV": -0.2}, "Pd 4d": {"electrons_per_atom": 9.3, "centre_eV": -3.18, "lower_mark_eV": -4.5, "upper_mark_eV": -1.8}, "Pt 5d": {"electrons_per_atom": 9.0, "centre_eV": -3.63, "lower_mark_eV": -5.1, "upper_mark_eV": -2.0}, "Sn 5s": {"electrons_per_atom": 1.4, "centre_eV": -7.94, "lower_mark_eV": -9.8, "upper_mark_eV": -2.6}, "Sn 5p": {"electrons_per_atom": 2.7, "centre_eV": -3.3, "lower_mark_eV": -6.2, "upper_mark_eV": -0.6}}, "states_at_the_fermi_level_per_eV_per_atom": 0.51, "mean_states_per_eV_per_atom_in_ranges_from_the_fermi_level": {"−1.5 to 0 eV": 0.54, "−0.3 to 0 eV": 0.49, "0 to 0.3 eV": 0.48, "0 to 1.5 eV": 0.41}, "shares_at_the_fermi_level_percent": {"Sn 5p": 33, "La 5d": 31, "Pt 5d": 16, "Pd 4d": 6, "La 4f": 4, "Sn 5s": 3, "the rest": 7}, "states_at_the_fermi_level_per_eV_per_atom_of_its_element": {"La 5d": 0.79, "La 4f": 0.11, "Pd 4d": 0.31, "Pt 5d": 0.27, "Sn 5s": 0.039, "Sn 5p": 0.41}}, "structure": {"cell": {"a": 4.63, "c": 10.603}, "sites": [["La", "2g", 0, 0.5, 0.245], ["Pd", "1a", 0, 0, 0], ["Pt", "1b", 0.5, 0.5, 0], ["Pt", "2g", 0, 0.5, 0.6275], ["Sn", "1c", 0.5, 0.5, 0.5], ["Sn", "1d", 0, 0, 0.5], ["Sn", "2g", 0, 0.5, 0.8748]], "relaxed_in": "r²SCAN", "starting_structure": "a calculated one from the Alexandria database"}, "ground_state": {"method": "r²SCAN", "program": "our DFT code", "energy_above_hull_meV_per_atom": 2, "magnetic_order": "none"}, "notes_on_the_results": {"notes": ["Within 1.5 eV of the Fermi level the density of states, per eV and atom and averaged over about 0.1 eV, is highest (0.72) at −0.90 eV. Within 1.5 eV of the Fermi level it is lowest (0.33) at +1.15 eV."]}, "run_times": {"this_property": ["Our DFT code, r²SCAN single point with density of states (10 atoms, 256 k-points, 1,372-point k-mesh for the density of states): 44 s on 16 vCPUs (AMD EPYC)."]}}